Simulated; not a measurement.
{"formula": "C6H5O3PSn", "space_group": "Cc", "property": "band gap", "method": {"name": "HSE06, without phonons or spin–orbit coupling, but for the values that name the coupling", "program": "dft"}, "notes": ["HSE06's band edges were sought on its k-mesh, at points where the ground state's bands lie at or near their edges, and where its own levels pointed to a narrower gap. So a place that symmetry doesn't fix is usually taken from those bands, and is only rough.", "The change that spin–orbit coupling makes to the gap is from HSE06 made self-consistent with it.", "Coordinates of k are in the reciprocal axes of the conventional cell."], "caution": "The crystal's structure or ground state is in some doubt; see the notes after the results.", "values": {"band_gap_eV": 4.58, "gap_type": "indirect, but nearly direct", "valence_top_at": "near k = (0.07, 0.22, 0.33)", "conduction_bottom_at": "near k = (0, 0, 0.44)", "least_direct_gap_eV": 4.6, "least_direct_gap_at": "near k = (0.03, 0, 0.4)", "band_gap_with_spin_orbit_eV": 4.57, "least_direct_gap_with_spin_orbit_eV": 4.59}, "structure": {"cell": {"a": 4.873, "b": 23.131, "c": 6.821, "beta": 107.19}, "sites": [["Sn", "4a", 0, 0.0594, 0], ["H", "4a", -0.1525, 0.2487, 0.6152], ["H", "4a", 0.1969, 0.4138, 0.8509], ["H", "4a", 0.163, 0.3329, 0.6089], ["H", "4a", 0.1314, 0.1757, 0.6238], ["H", "4a", 0.0923, 0.2568, 0.3762], ["C", "4a", -0.1275, 0.2833, 0.7262], ["C", "4a", 0.065, 0.3763, 0.8572], ["C", "4a", 0.0456, 0.3307, 0.721], ["C", "4a", 0.2475, 0.1745, 0.5107], ["C", "4a", 0.2268, 0.2196, 0.3731], ["C", "4a", 0.4119, 0.1257, 0.5011], ["P", "4a", 0.3857, 0.0628, 0.6486], ["O", "4a", 0.1711, 0.0235, 0.497], ["O", "4a", 0.1808, 0.4669, 0.2241], ["O", "4a", 0.2795, 0.084, 0.8256]], "relaxed_in": "r²SCAN+rVV10", "starting_structure": "a measured one from the Crystallography Open Database"}, "ground_state": {"method": "r²SCAN+rVV10", "program": "dft", "energy_above_hull_meV_per_atom": 118, "band_gap_eV": 3.82, "band_gap_with_spin_orbit_eV": 3.81, "magnetic_order": "none"}, "notes_on_the_results": {"notes": ["At their nearest, the two edges' k-points lie 0.14 Å⁻¹ apart.", "The remaining notes are on the crystal's structure and ground state.", "The crystal's relaxation moved far from the starting structure.", "Its volume ends 7% smaller and its cell's b ends 6% shorter than in the measured structure from which it began. The calculation leaves out thermal and zero-point expansion."], "on_the_method": {"known_error": "In our tests on crystals other than halides to which it gave 4 to 6 eV, HSE06 missed 14 measured band gaps by 0.4 eV on average, nearly always too narrow, and 28 edges of absorption by as much, either way."}}, "run_times": {"this_property": ["HSE06 single point with band energies, 2 runs (32 atoms): 39 s (10 k-points, bands at 3 k-points) and 47 s (15 k-points, bands at 9 k-points) on 16 vCPUs (AMD EPYC).", "HSE06+SOC single point with band energies (32 atoms, 10 k-points, bands at 3 k-points): 4.2 min on 16 vCPUs (AMD EPYC).", "Together these used 90 vCPU-minutes."]}}